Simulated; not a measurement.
{"material": "amorphous SiO₂/largely crystalline HfO₂ with an oxide layer of 50% Al and 50% B", "family": "dipole layers between amorphous silica and largely crystalline hafnia", "design": {"dopant": "Al", "codopant": "B", "share": 50}, "added_cations_1e14_per_cm2": {"Al": 3.63, "B": 3.63}, "method": "Learned potentials made this structure. NEP89 quenched the two films, and PET-MAD relaxed them, and then, with every mass set to 25 u, melted the middle of the stack at 5000 K, held it at 3200 K for 4.5 ps, cooled it to 1400 K in 9 ps and then to 100 K, and relaxed it. r²SCAN at 500 eV (PAW, Γ point, dipole correction) then relaxed it for up to 12 steps, towards 0.12 eV/Å. Atoms tagged 0 stayed where the potentials put them, and those tagged 2 moved as one body. The undoped stacks' and crystalline oxides' values were calculated beforehand in the DFT code, with the same PAW files. A threshold shift is the vacuum step of a blank, which is the same stack with a layer of HfO₂, less this stack's.", "check_against_measurements": "This method missed its check: for six elements, differences between mean shifts were 0.32 V off, where 0.25 was allowed and predicting no change gives 0.44. That supports a large change's direction, and not its size. The other quantities are unchecked. Measured with Al alone, in other stacks: +40 mV for each 10¹⁴/cm² (Suarez-Segovia et al., IEEE Electron Device Letters), and +0.12 V for 0.56 nm of its oxide (Zheng et al., IEEE Transactions on Electron Devices, 2022). No measured shift was compared for B.", "limits": "There is no silicon channel, gate metal or fixed charge, and the layer was put at the interface by hand. The potentials have no explicit long-range electrostatics. PET-MAD's energies favour large dipoles more than r²SCAN's do, so it probably exaggerates differences between layers. The slab's free faces can set its gap. The melt's height is fixed by an assumed volume for each oxide, which the added thickness mostly repeats.", "note": "This is one small glass. Its step scatters from glass to glass by 0.6 to 1.2 V, depending on the layer, so only the mean of many is a prediction. A state's shares are as the DFT code divides it among the atoms, and another division would give other shares.", "zero_of_the_shifts": "The blank only adds HfO₂ to HfO₂, which should shift nothing, yet its vacuum step lies 0.26 ± 0.05 V from that of the stack with no layer, for an unknown cause. So the zero of these shifts is unsure by about that much, and those from the blank were mostly more negative than the measured ones.", "threshold_shift_of_all_cells_V": {"mean": 0.003, "standard_error": 0.094, "cells": 128, "mean_from_the_stack_with_no_layer": 0.268}, "r2SCAN": {"vacuum_step_hafnia_less_silica_eV": -1.104, "slab_gap_eV": 4.058, "highest_filled_state_shares": {"O": 0.94, "Si": 0.01, "Hf": 0.01, "Al": 0.04, "B": 0.0}, "lowest_empty_state_shares": {"O": 0.42, "Si": 0.0, "Hf": 0.58, "Al": 0.0, "B": 0.0}, "threshold_shift_V": -0.591, "largest_force_left_eV_per_angstrom": 0.105, "dopants": {"Al": {"effective_coordination_number": 4.08, "oxygen_bond_angstrom": 1.781, "share_of_its_oxygens_on_Si": 0.21, "share_of_its_oxygens_on_Hf": 0.79}, "B": {"effective_coordination_number": 2.95, "oxygen_bond_angstrom": 1.375, "share_of_its_oxygens_on_Si": 0.09, "share_of_its_oxygens_on_Hf": 0.82}}, "Si_O_Si_bridges": 45, "oxygens_on_one_Si": 6, "O_O_bonds": 0}, "structure_from_the_learned_potentials": {"cell_angstrom": [10.5, 10.5, 29.0], "elements": "O O O O O Si Si O O O O O O O Si O O Si O O O Si Si Si Si O O Si O O O Si O Si O O O O O O O Si O O O Si O Si O O Si Si O O Si O Si O O Si Si O O O Si O Si O O Si O Si O O O O Hf Hf O Hf Hf O O O O O O O O Hf O O Hf Hf O Hf O Hf Hf O O O Hf O Hf Hf O Hf O Hf O O O O Hf O Hf Hf O Hf O Hf O Hf O O O O O O O O O O O O O O O Hf Hf Hf O O O O O Al O O Al B O Al Al O O B B O O B O O", "tags": "00010000110000011110000101110100111110010010011010111110110100111001111021121221221111122221212221111121122211212212122211121112221211222121211211111111111111111111", "positions_angstrom": [[8.595, 2.858, 5.403], [7.49, 2.323, 7.713], [4.572, 2.184, 7.998], [5.4, 6.478, 12.092], [8.938, 7.068, 8.654], [7.246, 3.088, 6.304], [4.482, 1.883, 6.408], [7.182, 4.684, 6.587], [8.049, 3.197, 11.92], [4.933, 0.116, 9.554], [0.291, 10.341, 8.068], [3.583, 8.041, 5.951], [9.866, 8.601, 6.361], [5.073, 6.066, 6.515], [10.054, 2.414, 6.005], [10.394, 4.666, 11.524], [2.847, 5.144, 14.412], [4.988, 1.724, 9.488], [3.923, 2.319, 10.593], [5.875, 2.416, 5.724], [7.478, 7.368, 6.553], [3.532, 6.531, 6.555], [8.811, 2.454, 8.635], [5.738, 7.896, 11.348], [6.568, 6.095, 7.09], [8.88, 3.765, 9.522], [2.586, 9.864, 10.596], [4.092, 2.047, 12.19], [2.935, 6.519, 8.076], [2.495, 5.298, 10.662], [10.207, 0.818, 5.667], [3.209, 9.513, 6.539], [3.134, 0.842, 12.669], [10.26, 8.756, 11.816], [0.867, 9.736, 12.516], [4.462, 6.905, 14.849], [9.04, 1.157, 9.555], [2.65, 5.409, 5.741], [6.499, 6.269, 8.711], [6.439, 2.183, 10.075], [4.184, 0.282, 6.163], [2.167, 3.931, 6.282], [0.752, 5.865, 9.242], [8.343, 9.506, 8.18], [10.048, 2.59, 7.615], [7.728, 6.707, 9.68], [3.709, 3.381, 13.09], [9.527, 10.202, 9.077], [8.099, 5.697, 10.884], [0.786, 3.398, 5.579], [2.586, 3.518, 14.343], [2.462, 9.898, 12.214], [9.935, 9.304, 10.335], [4.533, 8.189, 10.291], [0.836, 5.843, 10.856], [2.064, 4.099, 7.917], [3.796, 9.458, 9.612], [3.233, 8.718, 12.958], [1.741, 9.798, 5.943], [8.88, 4.29, 11.036], [8.673, 8.107, 7.385], [3.147, 9.31, 8.141], [0.438, 7.243, 11.623], [6.117, 8.996, 12.475], [7.526, 9.788, 12.826], [3.262, 2.797, 5.878], [2.335, 5.307, 8.988], [7.112, 7.952, 10.478], [7.74, 0.526, 11.779], [7.034, 1.952, 11.588], [8.877, 8.839, 12.688], [0.245, 10.005, 6.477], [3.913, 2.735, 23.53], [2.308, 1.2, 19.169], [4.226, 2.781, 17.804], [1.472, 2.734, 23.591], [6.477, 9.108, 18.501], [2.621, 4.484, 23.165], [9.121, 7.983, 21.576], [1.598, 9.296, 17.046], [0.033, 6.233, 22.066], [9.162, 9.739, 23.527], [9.466, 4.783, 17.735], [5.465, 5.629, 19.156], [1.373, 0.794, 16.574], [5.233, 9.77, 20.006], [10.039, 9.122, 17.254], [9.161, 2.738, 23.529], [6.72, 2.736, 23.584], [2.62, 0.983, 23.164], [6.401, 0.986, 21.766], [10.198, 6.391, 19.91], [7.867, 4.485, 23.158], [3.802, 4.286, 19.234], [1.472, 9.732, 23.589], [0.034, 2.735, 22.06], [9.124, 0.992, 21.573], [8.515, 1.504, 19.622], [4.227, 0.96, 19.264], [2.995, 9.346, 18.491], [1.867, 3.837, 18.738], [2.648, 6.17, 19.632], [2.62, 7.982, 23.166], [0.495, 9.461, 20.024], [0.867, 2.086, 18.273], [5.282, 6.236, 22.056], [6.397, 4.486, 21.767], [7.868, 7.985, 23.158], [7.178, 10.41, 14.245], [5.964, 0.363, 15.739], [3.873, 0.986, 21.579], [3.982, 5.652, 17.33], [6.721, 6.236, 23.582], [3.914, 9.738, 23.536], [9.552, 8.27, 19.198], [3.872, 7.99, 21.579], [2.291, 8.152, 19.882], [7.87, 0.986, 23.156], [1.149, 0.985, 21.775], [0.036, 9.733, 22.06], [7.564, 3.207, 19.282], [7.615, 5.129, 18.73], [10.262, 2.488, 19.915], [5.283, 2.735, 22.057], [8.13, 9.878, 19.478], [9.424, 1.172, 17.901], [5.262, 7.643, 17.806], [1.147, 4.486, 21.779], [1.474, 6.233, 23.597], [3.916, 6.236, 23.533], [8.562, 4.079, 15.584], [6.721, 9.736, 23.584], [7.45, 9.816, 16.792], [1.069, 7.683, 18.312], [9.118, 4.492, 21.574], [3.87, 4.49, 21.576], [9.162, 6.235, 23.538], [5.445, 0.301, 17.782], [1.149, 7.98, 21.778], [4.894, 5.428, 13.644], [5.282, 9.736, 22.061], [0.92, 5.596, 18.422], [4.391, 9.901, 15.305], [6.398, 7.987, 21.767], [1.251, 2.711, 14.074], [9.611, 0.696, 15.136], [4.871, 2.738, 20.045], [3.749, 8.506, 14.583], [3.144, 3.008, 15.766], [5.39, 2.274, 15.763], [2.878, 6.244, 15.912], [4.296, 2.693, 16.442], [6.485, 4.801, 14.59], [0.424, 1.76, 15.305], [9.086, 10.447, 16.593], [0.053, 3.113, 16.48], [2.404, 8.049, 15.709], [7.286, 4.636, 15.689], [9.519, 4.002, 16.566], [1.366, 5.7, 16.57], [7.793, 7.26, 18.798], [4.94, 6.379, 18.014], [5.682, 1.934, 12.52], [6.878, 5.024, 16.936]]}, "structure_after_r2SCAN": {"cell_angstrom": [10.5, 10.5, 29.0], "elements": "O O O O O Si Si O O O O O O O Si O O Si O O O Si Si Si Si O O Si O O O Si O Si O O O O O O O Si O O O Si O Si O O Si Si O O Si O Si O O Si Si O O O Si O Si O O Si O Si O O O O Hf Hf O Hf Hf O O O O O O O O Hf O O Hf Hf O Hf O Hf Hf O O O Hf O Hf Hf O Hf O Hf O O O O Hf O Hf Hf O Hf O Hf O Hf O O O O O O O O O O O O O O O Hf Hf Hf O O O O O Al O O Al B O Al Al O O B B O O B O O", "tags": "00010000110000011110000101110100111110010010011010111110110100111001111021121221221111122221212221111121122211212212122211121112221211222121211211111111111111111111", "positions_angstrom": [[8.595, 2.858, 5.403], [7.49, 2.323, 7.713], [4.572, 2.184, 7.998], [5.429, 6.554, 12.093], [8.938, 7.068, 8.654], [7.246, 3.088, 6.304], [4.482, 1.883, 6.408], [7.182, 4.684, 6.587], [8.027, 3.248, 11.931], [4.908, 0.164, 9.586], [0.291, 10.341, 8.068], [3.583, 8.041, 5.951], [9.866, 8.601, 6.361], [5.073, 6.066, 6.515], [10.054, 2.414, 6.005], [10.387, 4.691, 11.508], [2.929, 5.306, 14.466], [4.983, 1.769, 9.502], [3.939, 2.435, 10.586], [5.875, 2.416, 5.724], [7.478, 7.368, 6.553], [3.532, 6.531, 6.555], [8.811, 2.454, 8.635], [5.755, 7.965, 11.336], [6.568, 6.095, 7.09], [8.87, 3.765, 9.526], [2.573, 9.921, 10.594], [4.076, 2.173, 12.191], [2.935, 6.519, 8.076], [2.48, 5.298, 10.658], [10.207, 0.818, 5.667], [3.209, 9.513, 6.539], [3.064, 0.995, 12.633], [10.276, 8.783, 11.812], [0.86, 9.79, 12.51], [4.523, 7.112, 14.85], [9.042, 1.157, 9.55], [2.65, 5.409, 5.741], [6.499, 6.269, 8.711], [6.444, 2.206, 10.085], [4.184, 0.282, 6.163], [2.167, 3.931, 6.282], [0.751, 5.891, 9.227], [8.343, 9.506, 8.18], [10.048, 2.59, 7.615], [7.721, 6.728, 9.676], [3.754, 3.524, 13.098], [9.527, 10.202, 9.077], [8.098, 5.724, 10.876], [0.786, 3.398, 5.579], [2.672, 3.685, 14.384], [2.448, 10.016, 12.208], [9.945, 9.308, 10.327], [4.53, 8.239, 10.3], [0.834, 5.865, 10.844], [2.064, 4.099, 7.917], [3.781, 9.498, 9.617], [3.26, 8.888, 12.986], [1.741, 9.798, 5.943], [8.871, 4.317, 11.03], [8.673, 8.107, 7.385], [3.147, 9.31, 8.141], [0.456, 7.269, 11.617], [6.144, 9.066, 12.456], [7.554, 9.838, 12.842], [3.262, 2.797, 5.878], [2.335, 5.307, 8.988], [7.116, 7.992, 10.447], [7.758, 0.589, 11.81], [7.02, 1.996, 11.608], [8.889, 8.869, 12.683], [0.245, 10.005, 6.477], [3.963, 2.969, 23.589], [2.381, 1.45, 19.207], [4.338, 3.007, 17.835], [1.521, 2.968, 23.65], [6.542, 9.323, 18.559], [2.67, 4.718, 23.224], [9.17, 8.217, 21.635], [1.677, 9.521, 17.092], [0.082, 6.467, 22.125], [9.211, 9.973, 23.586], [9.544, 5.022, 17.784], [5.537, 5.824, 19.166], [1.43, 1.013, 16.62], [5.319, 10.013, 20.057], [10.126, 9.361, 17.306], [9.21, 2.972, 23.588], [6.769, 2.97, 23.642], [2.669, 1.218, 23.223], [6.45, 1.22, 21.824], [10.288, 6.634, 19.962], [7.916, 4.719, 23.217], [3.877, 4.5, 19.279], [1.521, 9.966, 23.648], [0.084, 2.969, 22.119], [9.173, 1.226, 21.632], [8.588, 1.731, 19.669], [4.297, 1.174, 19.289], [3.042, 9.586, 18.572], [1.945, 4.074, 18.756], [2.73, 6.391, 19.663], [2.67, 8.216, 23.225], [0.549, 9.684, 20.081], [0.939, 2.327, 18.331], [5.332, 6.47, 22.115], [6.446, 4.72, 21.826], [7.917, 8.219, 23.217], [7.24, 10.432, 14.278], [6.054, 0.533, 15.766], [3.922, 1.22, 21.638], [4.056, 5.877, 17.336], [6.77, 6.47, 23.641], [3.963, 9.972, 23.595], [9.618, 8.506, 19.244], [3.921, 8.224, 21.638], [2.344, 8.366, 19.942], [7.919, 1.22, 23.215], [1.198, 1.219, 21.834], [0.085, 9.967, 22.119], [7.623, 3.42, 19.314], [7.694, 5.35, 18.78], [10.334, 2.711, 19.969], [5.332, 2.969, 22.116], [8.196, 10.104, 19.528], [9.493, 1.404, 17.954], [5.342, 7.856, 17.854], [1.196, 4.72, 21.838], [1.523, 6.467, 23.656], [3.966, 6.47, 23.592], [8.66, 4.332, 15.617], [6.771, 9.97, 23.643], [7.529, 10.028, 16.861], [1.147, 7.916, 18.355], [9.168, 4.726, 21.633], [3.919, 4.724, 21.635], [9.211, 6.469, 23.597], [5.478, 0.479, 17.792], [1.198, 8.214, 21.836], [4.959, 5.594, 13.706], [5.332, 9.971, 22.12], [0.996, 5.834, 18.456], [4.453, 10.136, 15.288], [6.448, 8.221, 21.826], [1.316, 2.91, 14.138], [9.636, 0.948, 15.201], [4.917, 2.955, 20.101], [3.812, 8.718, 14.606], [3.298, 3.164, 15.767], [5.556, 2.464, 15.824], [2.951, 6.453, 15.941], [4.446, 2.892, 16.478], [6.57, 5.024, 14.634], [0.468, 1.985, 15.368], [9.158, 10.674, 16.654], [0.134, 3.355, 16.531], [2.487, 8.269, 15.757], [7.38, 4.871, 15.732], [9.604, 4.251, 16.609], [1.432, 5.938, 16.602], [7.868, 7.48, 18.855], [5.016, 6.585, 18.033], [5.66, 1.966, 12.53], [6.969, 5.254, 16.977]]}, "run_times": ["melt and quench of 2 cells with the learned potential PET-MAD, 64 runs (164 atoms): 2,103 to 6,297 s each on 4 vCPUs (AMD EPYC, Intel Xeon).", "r²SCAN relaxation, 128 runs (164 atoms): 118 to 925 s each on 16 vCPUs (AMD EPYC, Intel Xeon).", "HSE06 single point, 4 runs (164 atoms): 369 to 558 s each on 16 vCPUs (AMD EPYC)."]}